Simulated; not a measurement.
{"formula": "KBaMnH6", "space_group": "F-43m", "property": "magnetic ground state among collinear orders", "method": {"name": "r²SCAN", "program": "dft", "known_error": "On insulators without a U in our tests, it told rightly whether a magnet has a net moment or is an antiferromagnet in 124 of 135, missed measured ordered moments by 0.4 μB on average, and gave an order to 9 of 22 that really have none. Its competing phases and elements may have used any of our builds. Put on one zero, their energies agreed within 0.13 meV per atom in nine of ten, but about one magnetic run in fifty ended in another state."}, "notes": ["The moments are spins alone, and a site's is that within a sphere whose radius is about 0.4 of its atom's shortest bond."], "caution": "Some of these results are doubtful; see the notes after them.", "structure": {"cell": {"a": 7.957}, "sites": [["K", "4a", 0, 0, 0], ["Ba", "4b", 0.5, 0.5, 0.5], ["Mn", "4c", 0.25, 0.25, 0.25], ["H", "24g", 0.0415, 0.25, 0.25]], "relaxed_in": "r²SCAN", "starting_structure": "a calculated one, made by putting other elements into a structure from the Materials Project or the Crystallography Open Database and relaxing it with the learned potential PET-OMat"}, "values": {"magnetic_order": "antiferromagnetic", "kind_of_order_is_decided_in_this_method": false, "net_moment_μB_per_formula_unit": 0.0, "site_moments_μB": {"Mn": [1.56, -1.56]}, "list_of_orders": [{"order": "the ground state's order (spins opposed in all of the Mn–Mn pairs at 5.57 Å and 3/5 at 5.64 Å)", "energy_meV_per_magnetic_atom": -0.3}, {"order": "spins opposed in none of the Mn–Mn pairs at 5.57 Å and 3/5 at 5.64 Å", "energy_meV_per_magnetic_atom": 0.0}, {"order": "parallel spins", "energy_meV_per_magnetic_atom": 0}, {"order": "spins opposed in all of the Mn–Mn pairs at 5.57 Å and 2/5 at 5.64 Å", "energy_meV_per_magnetic_atom": 0.3}]}, "ground_state": {"method": "r²SCAN", "program": "dft", "energy_above_hull_meV_per_atom": 0}, "notes_on_the_results": {"notes": ["By their coarse meshes of k-points, the list's energies can be several meV off.", "The magnetic order is undecided, since the lowest states are too close to rank with confidence. One of them has a net moment of 2.0 μB per formula unit, and the values are for another. Spins are opposed in 2/3 of the Mn–Mn pairs at 5.63 Å and in none at 7.96 Å. The spins form alternating (100) layers, 4.0 Å apart.", "This is the lowest state found from six collinear starts. The list's distances and energies, per Mn, are from rougher runs with fewer k-points, on the structure relaxed from parallel spins. With the full k-points, and relaxed only where that promised a gain, this state lies 0.3 meV per Mn below parallel spins. Relaxing this order promised next to no gain, so its structure is the one to which the parallel start relaxed. The gap depends on the order: in r²SCAN and on the same k-points, another state, with a net moment of 2.0 μB per formula unit, has a gap that is 0.32 eV narrower. The list leaves out further states, from +1.2 up.", "In its magnetic order, a distortion strains the crystal by up to 1.1% and shifts atoms by up to 0.02 Å, which is averaged out in the structure that is given.", "Without a U, the gap in r²SCAN of a compound with moments on an open d shell can be several times too narrow.", "The search for the ground state has two passes, and its times and messages cover both. That descent is used where it ends clearly lower. The competing phases had no such descent, so a magnetic one may have a lower state too, which would raise the crystal against it. Other runs, those with parallel spins too, may have ended in higher fillings of the orbitals with no warning, so the differences between the magnetic orders can be off either way.", "The filling of the orbitals can lower the symmetry, and so split sites and k-points that would be equivalent. The space group, polarity and names of k-points here are those of the structure with any slight distortion averaged out. To within 0.01 Å, the relaxed atoms themselves have the space group Imm2."]}}